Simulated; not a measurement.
{"formula": "LiCeI3", "space_group": "P2_1/m", "property": "effective masses", "method": {"name": "r²SCAN+U without spin–orbit coupling or phonons, as the bare bands' conductivity masses, averaged over each edge's carriers at 300 K", "program": "The DFT code and BoltzTraP2 26.3.1", "known_error": "We have no test on magnets or on bands as narrow as its electrons', whose masses depend strongly on the functional and the U, and whose real carriers often hop as small polarons."}, "notes": ["A carrier's mass is the harmonic mean over directions.", "The distance to the next band is the least at one k-point, among the states within 0.1 eV of the edge.", "A density-of-states mass is that of one band with both spins which would hold as many carriers.", "Spin–orbit coupling on its heavy atoms can change the masses markedly.", "The moments are held in their order, which a real crystal may have lost at 300 K. Another order, even of nearly the same energy, can halve or double a heavy mass.", "These masses can depend strongly on the U, and with the same U two codes differed by a quarter in one of our tests. Real carriers in such a crystal may hop as small polarons, which are left out.", "Coordinates of k are in the reciprocal axes of the conventional cell.", "The remaining notes are on the crystal's structure and ground state.", "The ground state leaves out spin–orbit coupling, which may narrow or close its gap.", "In our tests on UO₂, CeO₂ and CeF₃, the gap in r²SCAN+U was about 1 to 3 eV too narrow (against the measured gaps in Chen and Kaltsoyannis, J. Phys. Chem. C 126, 11426, 2022; Lukens et al., Chemical Science, 2023; and Itoh et al., Journal of Luminescence, 2009).", "r²SCAN+U can choose the wrong magnetic order, or give one to a crystal that really has none."], "caution": "Some of these results are doubtful; see the notes after them.", "values": {"electron_mass_mₑ": 3.6, "electron_masses_by_direction_mₑ": {"along b": 1.6, "at 4° from [101]": 7.3, "at 20° from [10−1]": 11}, "electron_density_of_states_mass_mₑ": 2.8, "effective_density_of_conduction_states_at_300_K_per_cm3": 1.2e+20, "conduction_bottom_at": "near k = (0, 0.17, 0)", "distance_to_the_next_conduction_band_of_its_spin_eV": 0.06, "distance_to_the_conduction_bottom_of_the_other_spin_eV": 0.09, "hole_mass_mₑ": 3.0, "hole_masses_by_direction_mₑ": {"at 7° from a": 2.0, "along b": 2.5, "at 7° from the normal to the ab plane": 8.4}, "hole_density_of_states_mass_mₑ": 1.7, "effective_density_of_valence_states_at_300_K_per_cm3": 5.4e+19, "valence_top_at": "zone-boundary point k = (0.5, 0, 0)", "distance_to_the_next_valence_band_of_its_spin_eV": 0.08, "distance_to_the_valence_top_of_the_other_spin_eV": 2.75}, "structure": {"cell": {"a": 8.16, "b": 4.393, "c": 10.787, "beta": 93.33}, "sites": [["Li", "2e", 0.1057, 0.25, 0.3948], ["Ce", "2e", 0.4313, 0.25, 0.8579], ["I", "2e", 0.0936, 0.25, 0.6584], ["I", "2e", 0.4308, 0.25, 0.3324], ["I", "2e", 0.7863, 0.25, 0.0025]], "relaxed_in": "r²SCAN+U (U = 1 eV on Ce)", "starting_structure": "a calculated one from the Alexandria database"}, "ground_state": {"method": "r²SCAN+U", "program": "dft", "energy_above_hull_meV_per_atom": 15, "magnetic_order": "ferromagnetic", "kind_of_order_is_decided_in_this_method": false}, "notes_on_the_results": {"notes": ["The gap of these bands, 0.44 eV, is well under HSE06's, 0.82, so their edges may be other states than the real ones, or have other shapes.", "The conduction band may be cerium's 4f, which r²SCAN misplaces.", "The remaining notes are on the crystal's structure and ground state.", "The competing phase LiI in space group P6_3mc has its ions in tetrahedra, and isn't the usual form, which is rock salt.", "The magnetic order is undecided, since the lowest states are too close to rank with confidence.", "The gap depends on the order: in r²SCAN+U and on the same k-points, another state, with opposed spins and no net moment, has a gap that is 0.11 eV wider.", "A further run with spin–orbit coupling ended with markedly other moments than the ground state's, which may or may not be the coupling's doing."]}, "run_times": {"this_property": ["r²SCAN+U single point with band energies, 6 runs (10 atoms, 120 k-points, spin-polarised): from 70 s (bands at 1 k-point) to 3.2 min (bands at 248 k-points) on 16 vCPUs, summing to 11 min.", "BoltzTraP2, band interpolation and Boltzmann transport (10 atoms, 11 bands, 501 irreducible k-points): 4 s on 4 vCPUs (AMD EPYC).", "Together these used 3.0 vCPU-hours."]}}